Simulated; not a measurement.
{"material": "amorphous As₃₀Ge₁₈Te₅₂", "nominal_atomic_percent": {"As": 30.0, "Ge": 18.0, "Te": 52.0}, "how_its_cells_were_made": "A learned potential (a NEP) cooled 6 melts of about 100 atoms (starting temperature 1200 K) at 0.7 K/ps, under 0.3 GPa, and another, PET-MAD, annealed them. VASP, in r²SCAN+rVV10 without spin, then relaxed each glass's atoms and volume at 0 K. The melts were cooled under a load, which was chosen to bring six trial glasses near their measured densities. So fast a quench leaves more disorder than a real glass has, and the composition may really crystallise or unmix.", "cell": "Number 4 of 6. One cell's values scatter about the glass's.", "atoms_in_the_cell": {"As": 30, "Ge": 18, "Te": 52}, "structure": {"method": "A learned potential's quench, last relaxed in r²SCAN+rVV10 by our DFT code.", "cubic_cell_side_angstrom": 14.817, "positions_angstrom": {"As": [[8.75, 9.37, 5.42], [1.59, 8.74, 2.34], [3.72, 0.75, 6.63], [5.33, 4.5, 10.32], [11.83, 4.92, 14.12], [9.34, 8.25, 7.59], [6.51, 14.47, 10.61], [12.7, 12.66, 12.79], [0.15, 8.36, 13.71], [8.99, 13.34, 13.87], [10.15, 4.19, 2.84], [3.82, 4.83, 6.3], [9.47, 4.15, 13.85], [11.99, 10.37, 13.47], [12.27, 13.29, 5.68], [8.66, 5.23, 1.11], [11.51, 7.03, 7.1], [7.39, 3.83, 9.09], [9.5, 7.57, 0.8], [8.63, 10.94, 14.32], [2.07, 8.48, 6.8], [9.85, 10.24, 12.26], [9.24, 0.49, 2.11], [14.62, 7.51, 7.01], [11.89, 7.16, 0.43], [5.82, 4.06, 14.34], [8.23, 2.63, 2.61], [3.1, 6.54, 7.98], [12.29, 14.02, 8.03], [14.75, 12.94, 5.74]], "Ge": [[6.63, 6.27, 11.33], [5.41, 7.38, 8.04], [2.3, 7.7, 4.47], [3.24, 4.43, 2.75], [14.11, 0.71, 14.66], [6.75, 13.15, 6.68], [13.96, 1.04, 7.77], [13.47, 9.18, 11.87], [9.53, 0.58, 5.65], [11.34, 7.45, 4.62], [5.84, 2.87, 12.1], [1.84, 10.5, 11.98], [11.8, 3.35, 1.19], [3.4, 3.74, 14.02], [3.29, 1.46, 0.28], [6.72, 13.41, 12.86], [4.76, 7.65, 4.08], [3.13, 14.48, 8.82]], "Te": [[11.27, 10.11, 4.63], [14.09, 9.96, 2.79], [0.68, 10.89, 14.3], [8.64, 13.05, 4.83], [8.97, 5.52, 10.42], [12.42, 13.59, 0.43], [7.64, 2.31, 5.17], [0.16, 6.66, 9.52], [14.51, 4.23, 12.63], [10.01, 0.45, 8.2], [6.06, 6.6, 13.85], [4.17, 0.9, 11.01], [4.49, 12.61, 5.59], [6.89, 14.05, 2.05], [2.91, 3.0, 7.91], [5.63, 5.31, 3.29], [10.79, 4.36, 7.18], [9.72, 7.66, 12.9], [3.11, 10.82, 2.81], [10.12, 10.68, 8.36], [7.4, 11.43, 8.61], [10.46, 10.68, 2.01], [3.4, 1.83, 2.86], [14.79, 10.65, 10.18], [2.28, 3.84, 11.67], [5.91, 8.58, 10.3], [13.05, 6.55, 2.83], [13.3, 9.73, 7.18], [13.29, 1.81, 12.38], [11.85, 0.79, 4.46], [12.48, 7.14, 10.59], [0.69, 0.66, 5.63], [6.29, 0.75, 7.7], [0.14, 12.6, 3.13], [8.08, 1.6, 11.46], [5.83, 0.57, 14.59], [2.13, 5.45, 0.68], [0.73, 0.33, 9.75], [10.32, 1.64, 14.59], [5.31, 9.27, 2.13], [1.63, 14.39, 14.36], [6.09, 10.95, 13.37], [2.48, 8.05, 12.56], [14.14, 2.38, 1.84], [3.63, 12.23, 11.51], [10.39, 13.37, 11.63], [3.84, 11.94, 8.57], [6.88, 5.46, 7.05], [1.55, 5.16, 4.67], [5.69, 9.09, 6.09], [8.81, 7.19, 3.94], [13.28, 3.57, 8.27]]}}, "density": {"method": "The volume that VASP's r²SCAN+rVV10 gave after the learned potential's quench.", "known_error": "It was about 4% under the measured density in 32 chalcogenide glasses and films.", "g_per_cm3": 5.2}, "thermal_conductivity": {"method": "Calculated by the harmonic theory of Allen and Feldman, in r²SCAN+rVV10 without spin, by our plane-wave PAW DFT code. That relaxed the cell's atoms again at its volume, to 0.003 eV/Å, and found its force constants by perturbation theory, at 300 eV and Γ. They were interpolated to 4×4×4 wavevectors. The long-ranged forces of the Born charges are left out in this cell, where the filled and empty levels at that k-point, which may be a defect's, lie within 0.5 eV, and the levels there are smeared by 0.05 eV. A mode's diffusivity sums its couplings to the others by the heat flux, and we gave that sum's delta function a Gaussian's standard deviation of 0.33 meV, which is four spacings of the lower half of the modes. The modes have Bose–Einstein statistics, and the structure is frozen at every temperature. Anharmonicity, the long free paths of sound waves, any electrons' heat and a film's interfaces are left out.", "known_error": "It usually reads low, and it failed its check on changes. For about 35 chalcogenide glasses and films at room temperature, it gave a median of about 0.75 of the measured value, and 0.6 to 1.15 for eight in ten. Most bulk selenides read about 0.7, as did Ge₂Sb₂Te₅, the best-measured film, while one laboratory's films and two Te-rich glasses mostly read high. It followed the changes among bulk Ge–Ga–Se glasses, but among like tellurides it did worse than assuming none. Other temperatures are unchecked, and many such glasses soften or crystallise below 600 K.", "at_300_k_w_per_m_k": 0.12, "along_x_y_and_z_at_300_k_w_per_m_k": [0.135, 0.117, 0.107], "by_temperature_w_per_m_k": {"100 K": 0.112, "150 K": 0.117, "200 K": 0.118, "250 K": 0.119, "300 K": 0.12, "400 K": 0.12, "500 K": 0.121, "600 K": 0.121}}, "run_times": ["r²SCAN+rVV10 relaxation, perturbation theory and Allen–Feldman sums in our DFT code (100 atoms): 2,601 s on 16 vCPUs (AMD EPYC)."]}